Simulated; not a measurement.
{"formula": "W2SeS3", "space_group": "Pm", "property": "a calculation that gave no result", "of": {"calculation": "the study of a defect in HSE06", "settings": {"put": "Re", "on": "W"}}, "method": {"name": "the study of a defect in HSE06, for the crystal as relaxed in r²SCAN+rVV10", "program": "VASP 6.6.1"}, "notes": ["The remaining notes are on the crystal's structure and ground state.", "The gap in r²SCAN+rVV10 is typically 20 to 30% too narrow, by our tests.", "With spin–orbit coupling a gap in r²SCAN+rVV10 is usually too narrow, so it needn't be nearer the real one than the gap without."], "caution": "The crystal's structure or ground state is in some doubt; see the notes after the results.", "structure": {"cell": {"a": 5.544, "b": 3.204, "c": 7.343, "beta": 120.31}, "sites": [["W", "1a", 0, 0, 0], ["W", "1b", 0.4943, 0.5, 0.9994], ["Se", "1a", 0.8442, 0, 0.2696], ["S", "1a", 0.5032, 0, 0.758], ["S", "1b", -0.0016, 0.5, 0.7539], ["S", "1b", 0.3274, 0.5, 0.2443]], "relaxed_in": "r²SCAN+rVV10", "starting_structure": "a calculated one from the Open Quantum Materials Database"}, "ground_state": {"method": "r²SCAN+rVV10", "program": "our DFT code", "energy_above_hull_meV_per_atom": 3, "magnetic_order": "none"}, "notes_on_the_results": {"notes": ["Not enough of the hybrid's runs finished soundly to give an energy.", "The remaining notes are on the crystal's structure and ground state.", "The crystal's relaxation moved far from the starting structure."]}, "run_times": {"this_calculation": ["Our DFT code, r²SCAN single point, 2 runs (6 atoms): 7 s (72 k-points) and 13 s (320 k-points) on 4 vCPUs (AMD EPYC).", "Our DFT code, r²SCAN single point with band energies, 3 runs (6 atoms): from 6 s (180 k-points, bands at 4 k-points) to 18 s (72 k-points, bands at 165 k-points) on 4 vCPUs (AMD EPYC), summing to 33 s.", "Our DFT code, HSE06 single point with band energies (6 atoms, 144 k-points, bands at 3 k-points): 67 s on 16 vCPUs (AMD EPYC).", "Our DFT code, r²SCAN DFPT Γ-point phonons, permittivity and Born charges with their ground state (6 atoms, 140 k-points, further k-points of its own for the field's response): 30 s on 16 vCPUs (AMD EPYC).", "pydefect, finite-size charge corrections, 16 runs: 2 to 3 s each on 4 vCPUs (AMD EPYC), summing to 39 s."]}}